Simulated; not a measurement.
{"formula": "Au2ZnGa", "space_group": "C2/c", "property": "relaxed structure and formation energy", "method": {"name": "r²SCAN", "program": "dft", "known_error": "On alloys and other crystals with few anions or none in our tests, it missed measured formation enthalpies by 0.05 eV per atom and volumes by 1.5% on average. Its competing phases and elements may have used any of our builds. Put on one zero, their energies agreed within 0.13 meV per atom in nine of ten, but about one magnetic run in fifty ended in another state."}, "notes": ["The values with spin–orbit coupling rest on a further run, with no atom moved. All the others leave it out.", "The hull is built from a list of measured and predicted phases of these elements, in the same method. Most of those were relaxed by a learned potential and then loosely by DFT, which in a few left the potential's cell as it was.", "In our tests the cohesive energies of 22 transition metals missed by 0.4 eV per atom on average, and a compound carries its elements' errors in proportion.", "The states at the Fermi level are averaged over about 0.1 eV.", "The formation energy is relative to fcc Au, hcp Zn and α-Ga."], "structure": {"cell": {"a": 7.241, "b": 7.392, "c": 6.443, "beta": 125.19}, "sites": [["Au", "8f", 0.2073, 0.1601, 0.2665], ["Zn", "4e", 0, 0.4698, 0.25], ["Ga", "4e", 0, 0.854, 0.25]], "relaxed_in": "r²SCAN", "before_relaxation": {"source": "a calculated one from the Alexandria database", "space_group": "C2/c", "cell": {"a": 7.304, "b": 7.544, "c": 6.232, "beta": 120.93}, "sites": [["Au", "8f", 0.2059, 0.1512, 0.2676], ["Zn", "4e", 0, 0.4602, 0.25], ["Ga", "4e", 0, 0.8451, 0.25]]}}, "values": {"formation_energy_eV_per_atom": -0.153, "energy_above_hull_meV_per_atom": 73, "cohesive_energy_eV_per_atom": 2.94, "band_gap_eV": 0.0, "states_at_fermi_level_per_eV_per_atom": 0.27, "unenhanced_sommerfeld_coefficient_mJ_per_K2_per_mol_of_atoms": 0.64, "density_g_per_cm3": 12.47, "volume_Å3_per_atom": 17.61, "magnetic_order": "none", "formation_energy_with_spin_orbit_eV_per_atom": -0.157, "band_gap_with_spin_orbit_eV": 0.0, "states_at_fermi_level_with_spin_orbit_per_eV_per_atom": 0.28, "dimensions_of_bonding": 3, "is_polar": false, "nearest_neighbours_Å": {"Au–Zn": 2.6, "Au–Ga": 2.61}, "neighbours": {"Au": "3 Zn (1 at 2.60, 1 at 2.71 and 1 at 2.74 Å), 3 Ga (1 at 2.61, 1 at 2.68 and 1 at 2.75 Å) and 2 Au at 2.88 and 3.01 Å", "Zn": "6 Au (2 at 2.60, 2 at 2.71 and 2 at 2.74 Å), 1 Ga at 2.84 Å and 2 Zn at 3.25 Å", "Ga": "6 Au (2 at 2.61, 2 at 2.68 and 2 at 2.75 Å) and 1 Zn at 2.84 Å"}, "shortest_distances_of_other_pairs_Å": {"Ga–Ga": 3.52}, "lowest_mixture_of_other_formulas": [{"formula": "AuGa", "space_group": "Pnma", "share_of_atoms": 0.5, "formation_energy_eV_per_atom": -0.219, "structure_is_from": "the Materials Project"}, {"formula": "AuZn", "space_group": "P2_13", "share_of_atoms": 0.5, "formation_energy_eV_per_atom": -0.232, "structure_is_by_analogy": true}], "energy_above_that_mixture_meV_per_atom": 73}, "notes_on_the_results": {"notes": ["DFT reaches this structure both by itself and after a learned potential has taken the relaxation's first steps. No distortion of lower symmetry was looked for, except any that an order of spins or orbitals brings, so the crystal may be unstable against one.", "The AuZn in the mixture lies 10 meV per atom below a measured form, which is in space group Pm-3m (COD 1510322).", "Another structure of this formula, one built by analogy with a form of MgAu₂Ga, in space group P6_3/mmc, lies 15 meV per atom above the crystal.", "No lower state came from starting with parallel spins."]}, "run_times": {"relaxation_and_ground_state": ["The learned potential PET-MAD, first guess at the structure, which DFT may not use (8 atoms): 18 s on 4 vCPUs (AMD EPYC).", "r²SCAN single point, 5 runs (8 atoms): from 15 s (245 k-points, light settings) to 29 s (245 k-points, spin-polarised, light settings) on 4 vCPUs (Intel Xeon), summing to 1.8 min.", "r²SCAN single point (8 atoms, 720 k-points): 11 s on 16 vCPUs (AMD EPYC).", "r²SCAN relaxation, 4 runs (8 atoms): from 16 s (294 k-points, 10 steps) to 46 s (294 k-points, 8 steps) on 16 vCPUs, summing to 2.1 min.", "r²SCAN relaxation (8 atoms, 100 k-points, 5 steps): 21 s on 4 vCPUs (Intel Xeon).", "r²SCAN single point with band energies (8 atoms, 360 k-points, bands at 429 k-points): 31 s on 16 vCPUs (Intel Xeon).", "r²SCAN single point with density of states (8 atoms, 128 k-points, 1,024-point k-mesh for the density of states): 14 s on 16 vCPUs (Intel Xeon).", "r²SCAN+SOC single point with density of states (8 atoms, 128 k-points, 1,024-point k-mesh for the density of states): 50 s on 16 vCPUs (Intel Xeon).", "Together these used 71 vCPU-minutes."]}}